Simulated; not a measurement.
{"formula": "TiV2O7", "space_group": "Pa-3", "property": "thermal expansion", "method": {"name": "the quasi-harmonic approximation to first order (Grüneisen's relation), by finite displacements in r²SCAN", "program": "The DFT code for the forces and stresses, with our own scripts for the phonons and their sums", "known_error": "In our test of r²SCAN on 31 insulators without moments, mostly simple and all bonded in three dimensions, which left out unsettled results, the mean coefficient near 300 K was typically 9% from the measured one, and nine in ten were within 20%."}, "notes": ["The remaining notes are on the crystal's structure and ground state.", "In our tests on thirteen oxides of pentavalent V, the gap in r²SCAN was from 13% narrower than the measured one to 30% wider, and more often wider."], "caution": "Some of these results are doubtful; see the notes after them.", "structure": {"cell": {"a": 8.566}, "sites": [["Ti", "4a", 0, 0, 0], ["V", "8c", 0.3812, 0.3812, 0.3812], ["O", "4b", 0.5, 0.5, 0.5], ["O", "24d", 0.0643, 0.6933, 0.4013]], "relaxed_in": "r²SCAN", "starting_structure": "a calculated one from the Materials Project"}, "values": {"mean_linear_expansion_at_300_K_1e-6_per_K": null}, "ground_state": {"method": "r²SCAN", "program": "dft", "energy_above_hull_meV_per_atom": 0, "magnetic_order": "none"}, "notes_on_the_results": {"notes": ["The expansion isn't settled, since at the wavevectors that were sampled some modes change so steeply with strain that by 300 K the terms which this first-order theory leaves out are large. The mode most at fault lies at 31 cm⁻¹, with 70% of its kinetic energy on O, and has a Grüneisen parameter of −38.4. Taken at face value it gives a mean linear coefficient of −18.5 × 10⁻⁶/K. The numbers that follow may be far off, and aren't counted as results. The phonons are frozen waves at one special wavevector, in a supercell of 80 atoms, with the crystal pulled and pushed by up to 0.8%. The wavevectors were chosen by the learned potential PET-OMat, which gives −6.7 × 10⁻⁶/K for the mean coefficient at 300 K, on a structure that the potential relaxed and DFT didn't.", "At 300 K the mean linear coefficient is −18.5 × 10⁻⁶/K. The mean coefficient is −20.6 at 100 K, −19.5 at 200 K, −17.9 at 400 K, −17.5 at 500 K and −17.0 at 700 K. By 1000 K its mean length has changed by over 1.7%, beyond which this first-order theory isn't trusted. At face value, and if the crystal stays solid, it gives −16.7 at 1000 K, −16.6 at 1300 K and an average of −17.2 from 300 to 1000 K, which isn't counted as a result. The modes and the stiffness are kept as at 0 K, so above 300 K a real crystal's coefficient usually rises further than these do.", "At 300 K the coefficient is the mean Grüneisen parameter, −2.04, times the heat capacity, 1.93 J/(K cm³), over three times the bulk modulus, 70.7 GPa by Reuss's bound, all at the volume that zero-point motion gives at 0 K. The first two multiply to the thermal pressure coefficient, by which the pressure rises at fixed volume: −3.93 MPa/K. The full quasi-harmonic approximation, which lets the crystal soften as it swells, runs away by 300 K. Here the full approximation takes each frequency as a straight line in the strain. In our test on seven cubic crystals, a fifth to a third of its rise over the first-order value came from that simplification.", "The lowest third of the modes, at 141 cm⁻¹ on average and with 69% of their kinetic energy on O, have a Grüneisen parameter of −5.52, and add −21.8 × 10⁻⁶/K to the mean coefficient. For the middle third (308 cm⁻¹, 74% on O) those are 0.52 and 1.8, and for the highest (734 cm⁻¹, 67% on O) 0.83 and 1.4. Each parameter may be off by 0.4 or more.", "Modes with a negative Grüneisen parameter, which stiffen as the crystal swells, take 22.7 × 10⁻⁶/K from the mean coefficient, which is more than the rest adds. They lie at 49 cm⁻¹ on average, with 70% of their kinetic energy on O.", "Zero-point motion changes the static crystal's volume by +0.48%, and warming to 300 K by a further −1.64%, which makes 15.53 Å³ per atom. That takes the bulk modulus from the static crystal's 68.4 GPa to 62.8. The heat capacity at 300 K is 18.3 J/(K·mol of atoms) at constant volume, and 19.0 at constant pressure.", "The calculated modes' frequencies follow, in cm⁻¹ at the volume of 0 K, with each one's Grüneisen parameter under an even pressure in brackets. At M: 4 × 29 (−40), 4 × 62 (−8.08), 4 × 86 (−2.49), 4 × 116 (−1.54), 4 × 138 (−1.29), 4 × 162 (−0.08), 4 × 178 (−0.93), 4 × 195 (0.67), 4 × 212 (0.85), 4 × 228 (−0.10), 4 × 239 (−0.29), 4 × 253 (0.94), 4 × 259 (0.29), 4 × 276 (1.54), 4 × 300 (−0.30), 4 × 323 (−0.48), 4 × 337 (0.25), 4 × 343 (1.43), 4 × 374 (0.90), 4 × 379 (1.08), 4 × 387 (0.79), 4 × 414 (1.05), 4 × 516 (0.61), 4 × 711 (0.98), 4 × 760 (0.95), 4 × 765 (0.91), 4 × 777 (0.89), 4 × 974 (0.74), 4 × 996 (0.41), 4 × 1044 (0.64).", "In DFT the crystal has no imaginary mode at the wavevectors that were calculated for these numbers, near the volume that zero-point motion gives it. It is stable throughout the zone in the learned potential PET-OMat, on a structure that the potential relaxed and DFT didn't. But in the learned potential PET-MAD, which relaxes the structure in place of DFT, the crystal has an imaginary mode of 36i cm⁻¹ at rest or under a slight strain. None of the distortions that DFT tried, which a separate search in learned potentials chose and which were frozen in with nothing relaxed, lowers its energy by as much as 0.3 meV per atom. If it has a very soft mode after all, so few wavevectors miss what that adds. Left out are defects, melting and other changes of phase, and any anharmonicity beyond the modes' shift with strain.", "In its harmonic spectrum, by frozen waves, a mode at Γ or on the zone's boundary is too soft, beside the calculation's noise, to be sure of its frequency or that it's real."]}, "run_times": {"this_property": ["The learned potential PET-OMAD, relaxation, and quasi-harmonic phonons in supercells (40-atom unit cell): 2.8 min on 16 vCPUs (AMD EPYC).", "The learned potential PET-MAD, relaxation, and quasi-harmonic phonons in supercells (40-atom unit cell): 2.9 min on 16 vCPUs (AMD EPYC).", "The learned potential PET-OMat, relaxation, and quasi-harmonic phonons in supercells (40-atom unit cell): 2.3 min on 16 vCPUs (AMD EPYC).", "The learned potential PET-MAD, search for soft phonons and shears in small supercells, with nothing relaxed (40-atom unit cell, 4 irreducible q-points): 73 s on 4 vCPUs (AMD EPYC).", "The learned potential PET-OMat, search for soft phonons and shears in small supercells, with nothing relaxed (40-atom unit cell, 4 irreducible q-points): 76 s on 4 vCPUs (AMD EPYC).", "r²SCAN single point, 3 runs (80 atoms): from 18 s (2×2×2 k-mesh) to 40 s (8 k-points) on 4 vCPUs (Intel Xeon 6975P-C), summing to 90 s.", "r²SCAN single point, 37 runs: from 12 s (80 atoms, 2×2×2 k-mesh) to 1.9 min (80 atoms, 24 k-points) on 16 vCPUs (AMD EPYC), summing to 45 min.", "r²SCAN single point, 15 runs (40 atoms, 54 k-points): 26 to 41 s each on 4 vCPUs (AMD EPYC), summing to 7.9 min.", "Together these used 15 vCPU-hours."]}}